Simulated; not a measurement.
{"formula": "KBa2Cr2F11", "space_group": "I4/mmm", "property": "altermagnetism and spin splitting", "method": {"name": "r²SCAN+U (U = 1 eV on Cr)", "program": "dft", "known_error": "Its classing of a given order agreed with a second analysis for all 137 antiferromagnets in our tests, so it is as sure as the calculated order and structure."}, "notes": ["The remaining notes are on the crystal's structure and ground state.", "In our tests on five chlorides and bromides, the gap in r²SCAN with a U was up to 1.5 eV too narrow. We have tested no fluoride, whose gap may be several eV too narrow.", "r²SCAN+U can choose the wrong magnetic order, or give one to a crystal that really has none."], "structure": {"cell": {"a": 5.878, "c": 15.277}, "sites": [["K", "2a", 0, 0, 0], ["Ba", "4d", 0, 0.5, 0.25], ["Cr", "4e", 0, 0, 0.3766], ["F", "2b", 0, 0, 0.5], ["F", "4e", 0, 0, 0.2519], ["F", "16m", 0.2296, 0.2296, 0.3693]], "relaxed_in": "r²SCAN+U (U = 1 eV on Cr)", "starting_structure": "a calculated one, made by putting other elements into a structure from the Materials Project or the Crystallography Open Database and relaxing it with the learned potential PET-OMat"}, "values": {"is_altermagnet": false, "largest_spin_moment_within_a_sphere_μB": 2.37}, "ground_state": {"method": "r²SCAN+U", "program": "dft", "energy_above_hull_meV_per_atom": 27, "magnetic_order": "antiferromagnetic"}, "notes_on_the_results": {"notes": ["In the calculated order, spins are opposed in all of the Cr–Cr pairs at 3.77 Å. The real crystal's pattern can be another.", "It isn't an altermagnet, since an inversion takes one spin's atoms to the other's, which makes the two spins' bands the same at every k-point. None of the orders that were searched is one."]}}